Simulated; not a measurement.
{"formula": "Bi2S3", "space_group": "Pnma", "property": "a first look at the phonon spectrum and its stability", "method": {"name": "harmonic phonons in a learned potential, starting from the crystal as relaxed in r²SCAN+rVV10", "program": "the learned potential PET-OMat", "settings": {"potential": "PET-OMat"}, "run_in": "PET-OMat", "by_quantity": ["highest phonon at Γ without LO–TO splitting: PET-OMat, harmonic, on a structure that the potential relaxed and DFT didn't"], "in_general": "The potential, and not DFT, relaxes the crystal. Force constants come from moving each atom in a supercell. A potential has no electric fields or spins, so the LO–TO splitting is missing. In PET-MAD, 14 of 217 non-magnetic crystals known at room temperature have imaginary modes, and nine in ten of the stable ones' entropies lie within 8% of measured ones (CRC Handbook; Robie and Hemingway, 1995). The potential gives the forces, and no DFT is run. Our own scripts relax the crystal, and find the force constants and frequencies at the calculated wavevectors. phonopy interpolates, and the scripts sum over its modes.", "caveats": ["The potential has no electric fields, so a polar insulator's LO–TO splitting is missing, and the top of its spectrum may be too low. PET-OMat learned no dispersion forces, so the low modes that move whole layers, chains or molecules are unsure."]}, "caution": "Some of these results are doubtful; see the notes after them.", "values": {"has_no_imaginary_phonon_by_a_learned_potential": null, "lowest_optical_phonon_at_Γ_(negative_if_imaginary)_by_a_learned_potential_in_cm⁻¹": -6, "highest_phonon_at_Γ_without_the_LO_shift_by_a_learned_potential_in_cm⁻¹": 289, "lowest_phonon_among_the_waves_that_double_the_cell_(negative_if_imaginary)_by_a_learned_potential_in_cm⁻¹": -6, "most_imaginary_phonon_(negative_or_0_if_there_is_none)_by_a_learned_potential_in_cm⁻¹": null, "top_of_the_phonon_spectrum_by_a_learned_potential_in_cm⁻¹": 291, "mean_phonon_frequency_by_a_learned_potential_in_cm⁻¹": null, "ratio_of_the_lowest_phonon_gap's_upper_edge_to_its_lower_(1_if_there_is_no_gap)_by_a_learned_potential": null, "zero-point_energy_by_a_learned_potential_in_meV_per_atom": null, "vibrational_entropy_at_298_K_by_a_learned_potential_in_J/(K·mol_of_atoms)": null, "harmonic_heat_capacity_at_298_K_by_a_learned_potential_in_J/(K·mol_of_atoms)": null}, "structure": {"cell": {"a": 11.361, "b": 3.987, "c": 11.076}, "sites": [["Bi", "4c", 0.0132, 0.25, 0.1742], ["Bi", "4c", 0.3393, 0.25, 0.9672], ["S", "4c", 0.0491, 0.25, 0.6286], ["S", "4c", 0.2141, 0.25, 0.3067], ["S", "4c", 0.3784, 0.25, 0.5573]], "relaxed_in": "r²SCAN+rVV10", "starting_structure": "a measured one from the Crystallography Open Database"}, "notes_on_the_results": {"notes": ["Harmonic phonons in the learned potential PET-OMat, which learned PBE, from moving each atom in a supercell at least 8 Å across. The potential itself relaxed the crystal, to 26.36 Å³ per atom, and every value here is for that structure, which DFT didn't relax. The potential has no electric fields, so a polar insulator's LO–TO splitting is missing, and the top of its spectrum may be too low. PET-OMat learned no dispersion forces, so the low modes that move whole layers, chains or molecules are unsure.", "Stability: not settled. The lowest mode is 6i cm⁻¹ at Γ. That is within the calculation's noise of zero. It has 82% of its kinetic energy on Bi and 18% on S, and moves the atoms mostly along b. Bi moves furthest.", "At Γ the optical modes are at 6i, 26, 31, 33, 35, 36, 38, 43, 44, 47, 47, 48, 51, 56, 70, 71, 74, 77, 80, 95, 99, 105, 113, 116, 126, 157, 164, 165, 167, 175, 176, 180, 181, 193, 194, 198, 199, 206, 209, 214, 215, 215, 216, 218, 231, 232, 234, 236, 249, 258, 261, 262, 263, 268, 268, 280 and 289 cm⁻¹. The whole spectrum's top is 291 cm⁻¹.", "On the zone's boundary, where a wave doubles the cell, the lowest mode at each point is 6i cm⁻¹ at q = (1/2, 0, 0), 21 cm⁻¹ at q = (0, 0, 1/2), 21 cm⁻¹ at q = (1/2, 0, 1/2), 40 cm⁻¹ at q = (0, 1/2, 0), 41 cm⁻¹ at q = (1/2, 1/2, 0), 42 cm⁻¹ at q = (0, 1/2, 1/2) and 44 cm⁻¹ at q = (1/2, 1/2, 1/2). Here q is in the reciprocal axes of the conventional cell.", "The following don't count as values, since they need every mode to be real, which is in doubt. With every imaginary mode, which is 0.5% of all, taken as a real one of the same size, the sums over the zone give a mean frequency of 147 cm⁻¹, a zero-point energy of 27.4 meV per atom, and at 298 K an entropy of 39.9 and a heat capacity of 23.6 J/(K·mol of atoms).", "Dispersion: every mode's frequency in cm⁻¹ along three lines from Γ, in the reciprocal axes of the conventional cell, up to the wave that doubles the primitive cell. A point with * is interpolated. On a superlattice under 10 Å across, a low mode with * can be off by half or more, as one was in HfVGe. A mode with * that lies below the lowest calculated one may be the interpolation's own error.", "Along (ζ, 0, 0), ζ = 0: 6i, 0 (×3), 26, 31, 33, 35, 36, 38, 43, 44, 47, 47, 48, 51, 56, 70, 71, 74, 77, 80, 95, 99, 105, 113, 116, 126, 157, 164, 165, 167, 175, 176, 180, 181, 193, 194, 198, 199, 206, 209, 214, 215, 215, 216, 218, 231, 232, 234, 236, 249, 258, 261, 262, 263, 268, 268, 280, 289; ζ = 5/24*: 6i, 3i, 6, 9, 25, 31, 33, 34, 35, 37, 43, 44, 47, 47, 47, 49, 59, 70, 70, 75, 77, 80, 95, 98, 106, 113, 117, 126, 158, 164, 164, 166, 176, 178, 180, 185, 193, 195, 197, 200, 207, 209, 214, 214, 215, 215, 224, 231, 233, 234, 237, 250, 256, 259, 261, 262, 270, 270, 281, 291; ζ = 1/4*: 6i, 4i, 8, 11, 25, 31, 33 (×2), 35, 37, 43, 44, 47, 47, 47, 49, 60, 69, 71, 75, 76, 80, 95, 98, 106, 112, 117, 125, 158, 164, 164, 166, 176, 179, 180, 186, 193, 196, 197, 200, 207, 209, 214, 214, 215, 215, 225, 231, 233, 234, 238, 251, 256, 258, 261, 262, 271, 271, 282, 291; ζ = 1/2: 6i (×2), 19 (×2), 24 (×2), 34 (×2), 36 (×2), 44 (×2), 47 (×2), 48 (×2), 66 (×2), 73 (×2), 78 (×2), 96 (×2), 109 (×2), 121 (×2), 161 (×2), 165 (×2), 178 (×2), 185 (×2), 195 (×2), 198 (×2), 208 (×2), 215 (×2), 215 (×2), 232 (×2), 233 (×2), 247 (×2), 255 (×2), 262 (×2), 273 (×2), 288 (×2).", "Along (0, ζ, 0), ζ = 0: as above; ζ = 1/8*: 12i, 9i, 23, 25, 33, 37, 38, 39, 44, 48, 52, 52, 55, 55, 55, 56, 56, 67, 68, 77, 79, 79, 93, 96, 119, 129, 129, 132, 162, 164, 168, 169, 179, 180, 182, 183, 197, 197, 197, 201, 205, 205, 206, 208, 215, 217, 219, 229, 230, 231, 234, 242, 253, 256, 258, 262, 264, 266, 276, 284; ζ = 1/4*: 15, 17, 22, 32, 32, 39, 46, 46, 51, 56, 57, 59, 61, 61, 63, 68, 69, 72, 75, 79, 86, 90, 92, 93, 131, 135, 153, 154, 161, 165, 167, 167, 185, 185, 186, 188, 190, 193, 195, 205, 207, 209, 210, 212, 216, 218, 218, 219, 223, 226, 226, 228, 241, 247, 253, 260, 264, 265, 269, 273; ζ = 1/2: 40 (×2), 43 (×2), 47 (×2), 48 (×2), 51 (×2), 54 (×2), 55 (×2), 55 (×2), 77 (×2), 81 (×2), 96 (×2), 99 (×2), 127 (×2), 130 (×2), 152 (×2), 162 (×2), 176 (×2), 180 (×2), 198 (×2), 208 (×2), 208 (×2), 211 (×2), 218 (×2), 220 (×2), 227 (×2), 228 (×2), 250 (×2), 260 (×2), 267 (×2), 269 (×2).", "Along (0, 0, ζ), ζ = 0: as above; ζ = 1/4*: 12i, 13, 14, 15, 21, 33, 33, 35, 39, 40, 40 (×2), 45, 49 (×2), 51, 56, 58, 66, 73, 83, 85, 96, 103, 107, 113, 134, 144, 158, 163, 166, 166, 178, 181, 186, 190, 191, 191, 201, 202, 206, 208, 209, 214, 215, 219, 222, 228, 236, 236, 238, 249, 257, 258, 260, 262, 272, 279, 286, 289; ζ = 1/2: 21 (×2), 24 (×2), 29 (×2), 33 (×2), 38 (×2), 38 (×2), 46 (×2), 50 (×2), 54 (×2), 69 (×2), 84 (×2), 104 (×2), 110 (×2), 147 (×2), 160 (×2), 166 (×2), 181 (×2), 189 (×2), 191 (×2), 204 (×2), 208 (×2), 214 (×2), 221 (×2), 225 (×2), 238 (×2), 252 (×2), 260 (×2), 271 (×2), 272 (×2), 285 (×2)."], "on_the_method": {"caveats": ["Stability: not settled.", "The following don't count as values, since they need every mode to be real, which is in doubt. With every imaginary mode, which is 0.5% of all, taken as a real one of the same size, the sums over the zone give a mean frequency of 147 cm⁻¹, a zero-point energy of 27.4 meV per atom, and at 298 K an entropy of 39.9 and a heat capacity of 23.6 J/(K·mol of atoms).", "Dispersion: every mode's frequency in cm⁻¹ along three lines from Γ, in the reciprocal axes of the conventional cell, up to the wave that doubles the primitive cell. A point with * is interpolated. On a superlattice under 10 Å across, a low mode with * can be off by half or more, as one was in HfVGe. A mode with * that lies below the lowest calculated one may be the interpolation's own error."]}}, "run_times": {"this_calculation": ["The learned potential PET-OMat, relaxation, and finite-displacement phonons in a supercell (160 atoms, 120 displacements): 48 s on 4 vCPUs (AMD EPYC).", "phonopy, phonon spectrum and thermal properties from given force constants (20 atoms): 1 s on 4 vCPUs (AMD EPYC).", "phonopy, phonon dispersion from given force constants (20 atoms): 1 s on 4 vCPUs (AMD EPYC).", "Together these used 3.3 vCPU-minutes."]}}